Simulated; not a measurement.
{"property": "capture of carriers at a defect's level", "host": "monoclinic HfO₂", "formula": "HfO2", "space_group": "P2_1/c", "defect": "Sr on a site of Hf next to Sr on a site of Hf", "symbol": "Sr_Hf–Sr_Hf", "level": "(-2/-3)", "method": "Every value is calculated by DFT, and not measured, in our plane-wave PAW DFT code. Each is under its method's name: the screened hybrid HSE06; DD-r²SCAN, which is r²SCAN with a share of 1/ε∞ = 0.22 of unscreened exact exchange; the middle-range hybrid HISS; or plain r²SCAN, whose gap is too narrow. The cell has 144 sites, on r²SCAN's lattice, with one mean-value k-point and smooth cutoffs centred on 510 eV (HSE06 and HISS) and 540 eV (DD-r²SCAN and r²SCAN). Each charge's start came from a search of many sites, shapes and spins in r²SCAN and HSE06, on an earlier build. HSE06 relaxed those starts. To find two states that a downhill path joins, one charge's structure is then given the other charge and relaxed. Each method relaxed both states at those spins, and followed each along the line through the minima, with closed shells kept unpolarised. Lower electronic states were searched for at both minima's structures, and not at the other points. The points take a looser SCF tolerance than the default, which moved a test's energy by under 0.2 meV. Where the carrier leaves its orbital on the defect, the difference of the two curves is extended as a straight line. Levels have Kumagai and Oba's correction (Phys. Rev. B 89, 195205), and count from that method's own band edges. The ions beyond the cell are added, as a second vibration that a point charge displaces, to the relaxation energies, Huang–Rhys factors, light, barriers and cross-sections. Cross-sections follow Alkauskas, Yan and Van de Walle (Phys. Rev. B 90, 075202), on each method's anharmonic curves. All take HSE06's electron–phonon coupling with the bands within 26 meV of the edge, uncorrected for the cell's charge, and a point charge's Sommerfeld factor at HSE06's harmonic mean mass. That analysis is by our own code. There is no spin–orbit coupling, dispersion term, vibrational entropy or narrowing of the gap by vibrations.", "lab_check": {"result": "This kind missed most of the marks that were set before it was compared with measurements. Only its levels passed. The figures are HSE06's, mostly for Si, Ge and GaN, and no gate oxide or silicon nitride was checked.", "levels": "Passed in HSE06 and DD-r²SCAN, and missed in the other two. 55 of 57 were found, and missed by 0.13 eV on average (10% of the gap), and by up to 0.67. DD-r²SCAN's missed by 0.13, HISS's by 0.18 and r²SCAN's by 0.28. Differences within a host missed by 0.14 eV, which is 90% of their mean size, though those over 0.2 eV had the right sign in 93% of pairs. The only three in oxides (Ga₂O₃ and ZnO) were all about 0.4 eV too shallow (34 to 71% of their depth). HSE06's gaps of GaN and AlN are 8% too narrow, and the other hybrids' 5 to 16% too wide. Oxides' gaps may be further off.", "relaxation_energies": "Missed. 20 were too large by 0.17 eV on average (53% of the measured mean), as an offset and not a factor, and the other hybrids' were larger still. In GaN about 0.07 eV of that comes from how the measured ones are defined. Changes within a host were good to 28%, and those over 0.1 eV had the right sign in 96% of pairs. Ten phonon energies were 37% too low, largely as they leave out the ions beyond the cell.", "light": "Missed. All 16 energies were too low, by 0.45 eV on average (17%; DD-r²SCAN's missed by 12% and HISS's by 11%) and by up to 1.3 in ZnO, though changes over 0.2 eV within a host all had the right sign. Ten widths in GaN were within 11% on average, but their order was unreliable.", "cross_sections": "Missed badly. 30 of 44 got a value. The 16 that release under three times their relaxation energy were off by a median factor of 10, and by up to 10⁵. The other 14 were off by a median factor of about 6,000, and by up to 10¹⁰ or more, nearly all too low, as were all 7 at attractive centres.", "barriers": "Missed. The cross-sections' own had a value for only 11, which missed by 0.02 eV on average, or as much as their size. Of the 16 classical barriers on the curves, 8 were under 0.1 eV, and the rest were 0.12 to 2.3 eV. So a high barrier or a small cross-section here doesn't show that the real capture is slow."}, "known_error": "A random sample, of 69 levels of 25 defects, was repeated in HSE06 in a cell about twice as large, at one k-point. In gaps over 2 eV the levels moved by 0.3% of the gap on average, the relaxation energies by 1.5% of their mean and the barriers by 5% of theirs. In narrower gaps those were 1.3%, 7% and 27%, the last mostly in a few cases. Cross-sections typically moved under twofold, but at worst by over 10⁵ (in Ge). By the later, fuller set of those repeats, about one in nine distances between the minima, and one in seven Huang–Rhys factors, moved by 10% or more. Searching 26 crossings in all coordinates changed their barriers by about 20% of their mean, and lowered 5 by over 0.1 eV. In a small cell, VASP's HSE06 repeated 172 sums of the two relaxation energies to 0.3% of their mean in the wider gaps, and to 0.5% in the narrower. In one more it ended in another electronic state, and was 55% higher. A barrier that rests on an extended curve is rough. Searching 61 defects again, with three times the random moves, found a lower state at 7 of their 183 stable charges (4%).", "definitions": "Q is the mass-weighted distance along the straight line from the higher charge's minimum (x = 0) to the lower's (x = 1). A charge's relaxation energy is its energy at the other's structure above its own minimum. Its phonon energy is from the cell's curvature along Q about that minimum, and its Huang–Rhys factor counts the phonons in its relaxation. A barrier on the curves is the least classical energy at which the two states meet, with the carrier at its band's edge. Tunnelling or a crossing off the line can make a real activation energy far lower, and a repulsive centre's field adds to it. Marcus's is (released − λ)²/4λ, for the mean relaxation energy λ, where the two are within twofold. A capture is inverted if it releases more than the final charge's relaxation energy. Light's energies are vertical ones, between the level and that band's edge. They're given where they lie in the gap and both charges keep the carrier on the defect, and don't show that it glows. A width is at half height, for a Gaussian. It takes one vibration along the line for all those in the cell, and so is narrower than they would give wherever soft and stiff ones both take part. A cross-section is for direct capture by many phonons alone, into one final structure, and is the coefficient over √(3kT/m), with the density-of-states mass. It leaves out capture through excited or hydrogen-like states, other vibrations, Auger capture and light, so a real one can be far larger. The carrier is taken to be in its band, though many oxides trap holes by themselves. A host's atom between the sites, with an empty site beside it, has sometimes just swung aside by about 1 Å, with its bonds whole. A small v is a vacancy.", "notes_with_values_in_HSE06_unless_they_name_another_method": ["In this host HSE06 traps a hole with no defect, about 0.11 eV from its band's edge. So a defect binds one only by as much as its level is deeper than that.", "Some of these results are doubtful; see the notes after them."], "band_gap_eV": {"HSE06": 5.72, "DD-r²SCAN": 6.58, "HISS": 6.58, "r²SCAN": 4.59}, "level_above_valence_band_eV": {"HSE06": 5.28, "DD-r²SCAN": 5.68, "HISS": 5.94, "r²SCAN": 2.01}, "distance_between_the_minima_u½Å": {"HSE06": 2.74, "DD-r²SCAN": 2.8, "HISS": 2.81, "r²SCAN": 4.68}, "longest_move_of_an_atom_Å": {"HSE06": 0.16, "DD-r²SCAN": 0.15, "HISS": 0.16, "r²SCAN": 0.63}, "part_of_each_relaxation_energy_from_ions_beyond_the_cell_eV": 0.28, "states": [{"charge": -2, "net_spin_μB": 0, "structure_in_HSE06": "One O lies between the sites, with 1 O at 1.45 Å, 1 Hf at 2.15 Å and 2 Sr at 2.38 to 2.45 Å. One Sr lies on a 7-fold site of Hf, with 7 O at 2.28 to 2.48 Å. One Sr lies on a 7-fold site of Hf, with 7 O at 2.27 to 2.50 Å. A 3-fold site of O is empty, 1.79 Å from the O, 1.89 Å from the Sr and 2.12 Å from the Sr.", "relaxation_is_a_rough_one_from_an_extended_curve_in": "r²SCAN", "relaxation_energy_eV": {"HSE06": 1.06, "DD-r²SCAN": 1.1, "HISS": 1.14, "r²SCAN": 2.26}, "phonon_energy_meV": {"HSE06": 30, "DD-r²SCAN": 30, "HISS": 31, "r²SCAN": 56}, "Huang_Rhys_factor": {"HSE06": 29.0, "DD-r²SCAN": 31.0, "HISS": 31.0, "r²SCAN": 38.0}}, {"charge": -3, "net_spin_μB": 1, "structure_in_HSE06": "One O lies between the sites, with 1 O at 1.46 Å, 1 Hf at 2.11 Å and 2 Sr at 2.36 to 2.49 Å. One Sr lies on a 7-fold site of Hf, with 7 O at 2.28 to 2.54 Å. One Sr lies on a 7-fold site of Hf, with 7 O at 2.28 to 2.49 Å. A 3-fold site of O is empty, 1.90 Å from the O, 1.83 Å from the Sr and 2.02 Å from the Sr.", "relaxation_is_a_rough_one_from_an_extended_curve_in": "r²SCAN", "relaxation_energy_eV": {"HSE06": 0.99, "DD-r²SCAN": 1.06, "HISS": 1.11, "r²SCAN": 3.64}, "phonon_energy_meV": {"HSE06": 29, "DD-r²SCAN": 30, "HISS": 30, "r²SCAN": 25}, "Huang_Rhys_factor": {"HSE06": 28.0, "DD-r²SCAN": 30.0, "HISS": 31.0, "r²SCAN": 140.0}}], "electron_capture": {"reaction": "Sr_Hf–Sr_Hf(-2) + e⁻ → Sr_Hf–Sr_Hf(-3)", "centre": "repulsive", "energy_released_eV": {"HSE06": 0.44, "DD-r²SCAN": 0.9, "HISS": 0.64, "r²SCAN": 2.57}, "barrier_rests_on_an_extended_curve_in": "r²SCAN", "barrier_on_the_curves_eV": {"HSE06": 0.08, "DD-r²SCAN": 0.01, "HISS": 0.05}, "Marcus's_barrier_eV": {"HSE06": 0.08, "DD-r²SCAN": 0.01, "HISS": 0.05, "r²SCAN": 0.01}, "absorbed_light_that_frees_the_carrier_eV": {"HSE06": 1.5, "DD-r²SCAN": 2.0, "HISS": 1.78}, "doubts_on_the_cross_section": "With the coupling at Sr_Hf–Sr_Hf(-2) instead, HSE06 gives 3.8e-19 cm².", "direct_multiphonon_cross_section_at_300_K_cm²": {"HSE06": 3.1e-21, "DD-r²SCAN": 6.3e-20, "HISS": 9.9e-21}, "its_range_among_the_hybrids_in_decades": 1.3, "in_HSE06": {"coupling_eV_per_u½Å": 0.0049, "coupling_taken_at": "Sr_Hf–Sr_Hf(-3)", "Sommerfeld_factor_at_300_K": 0.00016, "coefficient_at_300_K_cm³_per_s": 2.9e-14, "cross_section_cm²": {"150 K": 7.8e-23, "450 K": 1.8e-20}, "its_activation_energy_near_300_K_eV": 0.12}}, "hole_capture": {"reaction": "Sr_Hf–Sr_Hf(-3) + h⁺ → Sr_Hf–Sr_Hf(-2)", "centre": "attractive", "energy_released_eV": {"HSE06": 5.28, "DD-r²SCAN": 5.68, "HISS": 5.94, "r²SCAN": 2.01}, "barrier_rests_on_an_extended_curve_in": "r²SCAN", "barrier_on_the_curves_eV": {"HSE06": "over 2.5", "DD-r²SCAN": "over 2.5", "HISS": "over 2.5", "r²SCAN": 0.02}, "Marcus's_barrier_eV": {"HSE06": "over 2.5", "DD-r²SCAN": "over 2.5", "HISS": "over 2.5", "r²SCAN": 0.07}, "emitted_light_eV": {"HSE06": 4.22, "DD-r²SCAN": 4.58, "HISS": 4.8}, "its_width_at_0_K_eV": {"HSE06": 0.5, "DD-r²SCAN": 0.51, "HISS": 0.52}, "doubts_on_the_cross_section": "In HSE06 the capture releases over three times its relaxation energy, where one vibration gives far too little, and other routes usually take over. An attractive centre often captures much faster through its hydrogen-like states.", "direct_multiphonon_cross_section_at_300_K_cm²": {"HSE06": "under 1e-24", "DD-r²SCAN": "under 1e-24", "HISS": "under 1e-24"}, "in_HSE06": {"coupling_eV_per_u½Å": 0.0027, "coupling_taken_at": "Sr_Hf–Sr_Hf(-2)", "Sommerfeld_factor_at_300_K": 45.0}}, "agreement_between_methods": {"the_level_lies": {"in the gap's upper half": "HSE06, DD-r²SCAN and HISS", "in the gap's lower half": "r²SCAN"}, "the_lower_barrier_on_the_curves_is": {"the electron's": "HSE06, DD-r²SCAN and HISS", "the hole's": "r²SCAN"}, "the_electron's_capture_is": {"not inverted": "HSE06, DD-r²SCAN, HISS and r²SCAN"}, "the_hole's_capture_is": {"inverted": "HSE06, DD-r²SCAN and HISS", "not inverted": "r²SCAN"}, "range_of_λ_among_the_hybrids_as_percent_of_its_mean": 9}, "atoms_in_HSE06": {"orbital_that_takes_the_carrier": "By Löwdin's projections at x = 0.5 and one k-point, which can make like atoms differ, it has 52% on Hf2 (mostly d), 12% on Sr1 (mostly s) and 8% on Sr2 (mostly s), and 5% on the half of the atoms that is furthest from the defect.", "bonds_and_near_distances_that_change_most_Å_from_-2_to_-3": ["Sr1–Hf2 3.46 → 3.31", "Hf3–O1 3.072 → 2.953", "Hf2–O12 2.007 → 2.105", "Hf2–O11 2.202 → 2.298", "O11–Hf5 2.306 → 2.222", "Hf4–O9 2.187 → 2.105", "O7–Sr2 2.364 → 2.442"], "columns": "atom | place at x = 0, in Å from the defect's middle | move to x = 1, in Å | moments at x = 0 and 1, in μB | Bader charges likewise", "nearest_atoms": ["O1 | 0.30 0.36 -1.08 | -0.04 -0.05 -0.13 | 0.00 0.02 | -0.71 -0.72", "Sr1 | -1.56 1.05 0.36 | 0.05 -0.02 0.03 | 0.00 0.15 | 1.59 1.53", "Sr2 | 1.21 -1.54 0.04 | -0.02 0.10 0.05 | 0.00 0.12 | 1.58 1.54", "O2 | 0.37 -0.70 -2.06 | 0.06 -0.09 -0.09 | 0.00 0.01 | -0.78 -0.78", "Hf1 | 1.69 0.85 -2.64 | 0.00 0.00 -0.02 | 0.00 0.00 | 2.75 2.75", "O3 | -0.86 -2.40 -0.32 | 0.04 -0.03 -0.03 | 0.00 0.00 | -1.38 -1.37", "O4 | -0.46 2.91 -0.35 | 0.01 -0.01 -0.01 | 0.00 0.00 | -1.34 -1.34", "O5 | 2.03 -3.03 1.56 | -0.01 0.01 0.00 | 0.00 0.00 | -1.40 -1.40", "O6 | -2.50 -0.42 -1.18 | 0.00 0.00 0.01 | 0.00 0.00 | -1.39 -1.39", "O7 | 2.45 -3.06 -1.27 | -0.02 0.01 0.01 | 0.00 0.00 | -1.40 -1.40", "O8 | -0.82 1.84 2.47 | -0.06 0.01 0.07 | 0.00 0.01 | -1.36 -1.37", "Hf2 | 0.90 0.88 2.78 | -0.07 -0.07 -0.07 | 0.00 0.46 | 2.69 2.23", "O9 | 2.32 -0.23 1.71 | 0.15 -0.02 0.04 | 0.00 0.03 | -1.42 -1.43", "O10 | -2.90 -0.50 1.65 | -0.01 0.00 0.01 | 0.00 0.00 | -1.40 -1.40", "O11 | 1.83 2.31 1.40 | 0.06 0.05 0.00 | 0.00 0.02 | -1.42 -1.43", "Hf3 | -1.44 -1.90 -2.23 | 0.02 0.01 0.00 | 0.00 0.00 | 2.75 2.75", "Hf4 | 3.02 -1.83 3.02 | 0.01 0.01 0.01 | 0.00 0.01 | 2.76 2.75", "O12 | 1.50 2.28 4.08 | 0.00 0.01 -0.03 | 0.00 0.02 | -1.39 -1.41", "Hf5 | 3.05 3.40 3.02 | -0.02 -0.02 -0.01 | 0.00 0.01 | 2.76 2.75"]}, "curves_in_HSE06": {"columns": "x | Q in u½Å | the cell's energy in eV above its own minimum, of Sr_Hf–Sr_Hf(-2) | of Sr_Hf–Sr_Hf(-3). Brackets mark a point that the curve leaves out, as one charge's electrons are changing their state there or before it, and a dash one that wasn't obtained.", "points": ["-1.77 | -4.85 | 2.606 | –", "-1.31 | -3.58 | 1.405 | –", "-0.86 | -2.37 | 0.605 | –", "-0.42 | -1.16 | 0.143 | (1.068)", "0.00 | 0.00 | 0.000 | 0.706", "0.25 | 0.68 | 0.049 | 0.411", "0.50 | 1.37 | 0.196 | 0.187", "0.75 | 2.05 | 0.437 | 0.047", "1.00 | 2.74 | 0.772 | 0.000", "1.43 | 3.92 | 1.564 | 0.144", "1.88 | 5.14 | 2.660 | 0.603", "2.33 | 6.39 | 4.060 | 1.401", "2.81 | 7.70 | 5.827 | 2.600"]}, "host_crystal": {"primitive_cell_Å": ["5.1136 0.0000 -0.0068", "0.0000 5.1816 0.0000", "-0.8647 0.0000 5.2237"], "supercell_matrix": [[-1, 2, -1], [1, 2, 1], [2, -1, -1]], "nearest_image_Å": 12.4, "means_over_directions_in_r²SCAN": {"optical_permittivity": 4.55, "static_permittivity": 17.6, "mean_longitudinal_optical_phonon_meV": 83}, "masses_of_one_band_and_valley_in_HSE06": {"electron": {"density_of_states": 1.6, "harmonic_mean": 1.3}, "hole": {"density_of_states": 3.1, "harmonic_mean": 2.7}}}, "notes_on_the_results": {"notes_with_values_in_HSE06_unless_they_name_another_method": ["This Sr_Hf–Sr_Hf(-3) lies 2.71 eV above the lowest that was found at that charge, and so is metastable. The level between the two charges' lowest states is at 2.57 eV from the valence band's edge.", "Sr_Hf–Sr_Hf(-3) is never the lowest charge (a negative U), by at least 0.37 eV: -2 and -4 are equal at 2.20 eV from the valence band's edge.", "In r²SCAN an atom ended over 0.25 Å from its start, so the values are for another structure than HSE06's.", "In r²SCAN an atom moves by over 0.6 Å, so one straight vibration describes the change only roughly."]}, "run_times": ["HSE06 relaxation and search for lower electronic states in our DFT code, 4 runs (144 atoms): 30 to 46 s each on one H100.", "HSE06 in our DFT code: both charges' relaxations, the points of both curves, and the searches for lower electronic states (144 atoms): 215 s on one H100.", "HSE06 relaxation of the perfect supercell, and band edges in the primitive cell, in our DFT code (144 atoms): 19 s on one H200.", "HSE06 electron–phonon couplings with the band edges in our DFT code (144 atoms): 155 s on one H100.", "DD-r²SCAN in our DFT code: both charges' relaxations, the points of both curves, and the searches for lower electronic states (144 atoms): 270 s on one H100.", "DD-r²SCAN relaxation of the perfect supercell, and band edges in the primitive cell, in our DFT code (144 atoms): 17 s on one H200.", "HISS in our DFT code: both charges' relaxations, the points of both curves, and the searches for lower electronic states (144 atoms): 303 s on one H100.", "HISS relaxation of the perfect supercell, and band edges in the primitive cell, in our DFT code (144 atoms): 49 s on one H200.", "r²SCAN in our DFT code: both charges' relaxations, the points of both curves, and the searches for lower electronic states (144 atoms): 3,004 s on 32 vCPUs (Intel Xeon Platinum 8488C).", "r²SCAN relaxation of the perfect supercell, and band edges in the primitive cell, in our DFT code (144 atoms): 20 s on 32 vCPUs (AMD EPYC)."]}